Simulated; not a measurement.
{"formula": "CrAu2", "space_group": "C2/m", "property": "magnetic ground state among collinear orders", "method": {"name": "r²SCAN", "program": "dft", "known_error": "On metals of V to Ni other than oxides and halides in our tests, it told rightly whether a magnet has a net moment or is an antiferromagnet in 82 of 96, made strong magnets' net moments 14% too large on average, and gave moments to 13 of 22 that have no magnetic order. Its competing phases and elements may have used any of our builds. Put on one zero, their energies agreed within 0.13 meV per atom in nine of ten, but about one magnetic run in fifty ended in another state."}, "notes": ["The moments are spins alone, and a site's is that within a sphere whose radius is about 0.4 of its atom's shortest bond.", "The values with spin–orbit coupling rest on a further run, with no atom moved and the spins started along c. All the others leave it out.", "The crystal's structure is within 0.1 Å of space group Immm.", "r²SCAN puts the magnetic metals Cr, Fe and Co too low in energy beside many of their compounds, so one that has been made can seem unstable, most of all where that element is among its competing phases.", "Plain r²SCAN's moments in the antiferromagnetic metals that we tested were about right where the measured ones are large, but 1 to 2 μB too high where those are about 2 μB or less. Plain r²SCAN also gives moments, small or large, to many metals that have no magnetic order.", "r²SCAN's large moments on Cr made several metals' volumes over 5% too large in our tests."], "caution": "Some of these results are doubtful; see the notes after them.", "values": {"magnetic_order": "antiferromagnetic", "kind_of_order_is_decided_in_this_method": true, "net_moment_μB_per_formula_unit": 0.0, "site_moments_μB": {"Cr": [3.7, -3.7]}, "with_spin_orbit": {"sizes_of_spin_moments_μB": {"Cr": 3.68}}, "without_it_on_the_same_k_points": {"sizes_of_spin_moments_μB": {"Cr": 3.7}}, "list_of_orders": [{"order": "the ground state's order (spins opposed in half of the Cr–Cr pairs at 3.42 Å, all at 4.84 Å and half at 5.00 Å)", "energy_meV_per_magnetic_atom": -144}, {"order": "spins opposed in none of the Cr–Cr pairs at 3.42 Å, none at 4.84 Å and all at 5.00 Å", "energy_meV_per_magnetic_atom": -126}, {"order": "spins opposed in half of the Cr–Cr pairs at 3.42 Å, half at 4.84 Å and 1/4 at 5.00 Å", "energy_meV_per_magnetic_atom": -116}, {"order": "spins opposed in all of the Cr–Cr pairs at 3.42 Å, none at 4.84 Å and half at 5.00 Å", "energy_meV_per_magnetic_atom": -108}, {"order": "parallel spins", "energy_meV_per_magnetic_atom": 0}]}, "structure": {"cell": {"a": 9.138, "b": 3.887, "c": 2.976, "beta": 108.13}, "sites": [["Cr", "2a", 0, 0, 0], ["Au", "4i", 0.3374, 0, 0.3342]], "relaxed_in": "r²SCAN", "starting_structure": "a calculated one from the Alexandria database"}, "ground_state": {"method": "r²SCAN", "program": "dft", "energy_above_hull_meV_per_atom": 6}, "notes_on_the_results": {"notes": ["By their coarse meshes of k-points, the list's energies can be several meV off.", "The crystal's relaxation began in space group I4/mmm with 3 atoms in the primitive cell, and didn't keep that symmetry.", "Spins are opposed in all of the Cr–Cr pairs at 2.98 Å and in none at 3.89 Å.", "This is the lowest state found from six collinear starts. The list's distances and energies, per Cr, are from rougher runs with fewer k-points, on the structure relaxed from parallel spins. With the two compared states relaxed and with the full k-points, this state lies 200 meV per Cr below parallel spins. The list leaves out further states, from −95 up."]}}